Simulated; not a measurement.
{"formula": "Sr2ScO3Br", "space_group": "P4/nmm", "property": "orbital make-up of the electronic states", "method": {"name": "r²SCAN+rVV10, with Löwdin's projections of the states", "program": "our DFT code", "known_error": "In our tests on 61 crystals, our DFT code and VASP agreed within 0.05 eV on a centre and 1 point on a share nine times in ten, but another choice of orbitals often changes a share by 10 to 60% of itself, and typically moves a centre by 0.1 eV, or by 0.3 for an early metal's d and 0.7 for a metal's p."}, "notes": ["Our DFT code projects the states on free atoms' orbitals, made orthogonal by Löwdin's method, and our own script averages over energy, so counts and shares are approximate.", "A shell's centre is the mean energy of the middle 80% of its filled states, over all its element's atoms, and its marks are the means around their 10% and 90% points. Its count includes its share of the bonds, so a formally empty shell has one too.", "What a shell has below the lowest energy that is counted, as in the 2s bands of N, O and F, is left out, so its count can be short.", "Energies are from the valence-band top, and states are counted down to −12 eV. A shell may have gaps between its marks, so its centre is a mean and needn't be a level. Weight in a distant band can pull a mark far out, and the centre too.", "The shares of the highest filled and the lowest empty state are means over any states that are degenerate with them. Those within 0.3 eV can differ, since a flatter band nearby can outweigh that state.", "The rest of the states lies in shells that aren't named, such as most elements' outer s, or in no orbital, as between the atoms. At the lowest empty state it is so large that the named shells are a poor description. Most metals' empty p shells aren't projected on, so their neighbours' counts and shares take in part of that weight.", "The empty d shell of Sr is projected on for the shares, and not for the counts.", "The d shells of Sr and Sc are wide enough to take in part of the neighbours' states, so their weight in the filled states can be too high.", "These states are calculated without spin–orbit coupling, which would split Br 4p.", "The remaining notes are on the crystal's structure and ground state.", "The gap in r²SCAN+rVV10 is typically 20 to 30% too narrow, by our tests."], "caution": "The crystal's structure or ground state is in some doubt; see the notes after the results.", "values": {"filled_shells": {"Sc 3d": {"electrons_per_atom": 1.3, "centre_eV": -2.05, "lower_mark_eV": -2.9, "upper_mark_eV": -1.1}, "O 2p": {"electrons_per_atom": 5.2, "centre_eV": -1.47, "lower_mark_eV": -2.6, "upper_mark_eV": -0.5}, "Br 4p": {"electrons_per_atom": 5.7, "centre_eV": -2.08, "lower_mark_eV": -3.2, "upper_mark_eV": -1.0}}, "shares_within_0.3_eV_of_the_valence_band_top_percent": {"O 2p": 93, "Sr 4d": 3, "Br 4p": 2, "Sc 3d": 1, "the rest": 1}, "shares_within_0.3_eV_of_the_conduction_band_bottom_percent": {"Sr 4d": 33, "Sc 3d": 32, "O 2p": 2, "the rest": 32}, "shares_of_the_highest_filled_state_percent": {"O 2p": 95, "Sr 4d": 4, "the rest": 1}, "shares_of_the_lowest_empty_state_percent": {"Sr 4d": 16, "Sc 3d": 2, "O 2p": 2, "Br 4p": 1, "the rest": 80}}, "structure": {"origin_choice": 2, "cell": {"a": 4.083, "c": 14.676}, "sites": [["Sr", "2c", 0.25, 0.25, 0.0921], ["Sr", "2c", 0.25, 0.25, 0.3323], ["Sc", "2c", 0.25, 0.25, 0.7953], ["O", "2c", 0.25, 0.25, 0.9293], ["O", "4f", 0.75, 0.25, 0.2264], ["Br", "2c", 0.25, 0.25, 0.5802]], "relaxed_in": "r²SCAN+rVV10", "starting_structure": "a calculated one, made by putting other elements into a structure from the Materials Project or the Crystallography Open Database and relaxing it with the learned potential PET-OMat"}, "ground_state": {"method": "r²SCAN+rVV10", "program": "our DFT code", "energy_above_hull_meV_per_atom": 0, "magnetic_order": "none"}, "notes_on_the_results": {"notes": ["The remaining notes are on the crystal's structure and ground state.", "The crystal's strongest bonds, judged by their lengths, formed layers before its relaxation, and now form a three-dimensional network."]}, "run_times": {"this_property": ["Our DFT code, r²SCAN+rVV10 single point with density of states, 2 runs (14 atoms, 108 k-points, 784-point k-mesh for the density of states): 9 to 20 s each on 16 vCPUs.", "Of these, the runs added for the analysis of the shells (methods run: r²SCAN+rVV10) used 2.4 vCPU-minutes.", "Of these, the runs added for the analysis of the band edges (methods run: r²SCAN+rVV10) used 5.3 vCPU-minutes.", "A calculation may also rest on runs that weren't added for it."]}}